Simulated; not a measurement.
{"formula": "AgZnAl2", "space_group": "R3m", "property": "Bader charges", "method": {"name": "r²SCAN, with Bader's analysis of the density", "program": "our DFT code", "known_error": "In our tests on over 100 crystals, our DFT code's and VASP's mean charges of an element differed by 0.01 e in the median, and by about 0.3 e at most, in perchlorates, where our DFT code's match a calculation with all the electrons."}, "notes": ["A Bader charge is not an oxidation state: in a salt it's usually smaller, and in an alloy it also counts how the atoms share the space.", "Our own script averages the atoms' charges, and gives any maximum of the density on a bond between two like atoms of a non-metal or metalloid to those atoms.", "Electrons between the atoms, as in an electride, count as an atom's unless the density has a maximum there."], "values": {"mean_charges_e": {"Ag": -0.47, "Zn": -0.22, "Al": 0.35}, "mean_basin_volumes_Å3": {"Ag": 18.4, "Zn": 16.0, "Al": 14.5}}, "structure": {"cell": {"a": 2.892, "c": 26.246}, "sites": [["Ag", "3a", 0, 0, 0], ["Zn", "3a", 0, 0, 0.2497], ["Al", "3a", 0, 0, 0.5021], ["Al", "3a", 0, 0, 0.7506]], "relaxed_in": "r²SCAN", "starting_structure": "a calculated one from the Alexandria database"}, "ground_state": {"method": "r²SCAN", "program": "our DFT code", "energy_above_hull_meV_per_atom": 16, "magnetic_order": "none"}, "run_times": {"this_property": ["Our DFT code, r²SCAN single point with Bader charges (4 atoms, 3,456 k-points): 23 s on 4 vCPUs (AMD EPYC)."]}}